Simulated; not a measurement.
{"formula": "C20H22N2O", "space_group": "P1", "property": "relaxed structure and formation energy", "method": {"name": "r²SCAN+rVV10", "program": "dft", "known_error": "On molecular and organic crystals with hydrogen in our tests, none with a Hubbard U, it put 14 formation energies 0.1 eV per atom below their measured enthalpies, and made volumes 5% too small, on average. Its competing phases and elements may have used any of our builds. Put on one zero, their energies agreed within 0.13 meV per atom in nine of ten, but about one magnetic run in fifty ended in another state."}, "notes": ["The hull is built from a list of measured and predicted phases of these elements, in the same method. Most of those were relaxed by a learned potential and then loosely by DFT, which in a few left the potential's cell as it was.", "The formation energy leaves out zero-point energy, which matters with so much hydrogen, and in our tests those of compounds rich in N–H bonds lay 0.06 to 0.19 eV per atom below their measured enthalpies.", "The cohesive energy is relative to free atoms, and not to free molecules.", "An organic compound can lie far above the hull and still keep, since its bonds change only over high barriers.", "The groups are judged by their atoms' distances, and leave out bonds to metals.", "A label such as C1 counts that element's sites, in the structure's order.", "The formation energy is relative to graphite, H₂ molecules, O₂ molecules and N₂ molecules.", "Our list of phases has no other structure of this formula, so none was compared.", "In a crystal of molecules, the gap in r²SCAN+rVV10 was typically 35 to 45% narrower than by G₀W₀ in our tests."], "structure": {"cell": {"a": 5.823, "b": 6.422, "c": 11.841, "alpha": 80.54, "beta": 80.07, "gamma": 69.21}, "sites": [["C", "1a", 0, 0, 0], ["C", "1a", 0.0271, 0.4253, 0.3346], ["C", "1a", 0.0981, 0.2697, 0.4297], ["C", "1a", 0.1302, 0.7636, 0.7685], ["C", "1a", 0.1901, 0.5872, 0.7017], ["C", "1a", 0.2745, 0.9019, 0.7467], ["C", "1a", 0.3936, 0.5465, 0.6172], ["C", "1a", 0.4777, 0.862, 0.6616], ["C", "1a", 0.5395, 0.683, 0.5972], ["C", "1a", 0.541, 0.3498, 0.9655], ["C", "1a", 0.5976, 0.8314, 0.2183], ["C", "1a", 0.6831, 0.1975, 0.8733], ["C", "1a", 0.707, 0.2795, 0.3218], ["C", "1a", 0.7106, 0.3707, 0.042], ["C", "1a", 0.7567, 0.605, 0.1772], ["C", "1a", 0.78, 0.1221, 0.4159], ["C", "1a", 0.8306, 0.4315, 0.2798], ["C", "1a", 0.9359, 0.2053, 0.0504], ["C", "1a", 0.9223, 0.7891, 0.8671], ["C", "1a", 0.9755, 0.1163, 0.4706], ["H", "1a", 0.0569, 0.2046, 0.1103], ["H", "1a", 0.0771, 0.4797, 0.7169], ["H", "1a", 0.1256, 0.5427, 0.3019], ["H", "1a", 0.2515, 0.2659, 0.4712], ["H", "1a", 0.2302, 0.0394, 0.7981], ["H", "1a", 0.4413, 0.4075, 0.5667], ["H", "1a", 0.43, 0.8193, 0.273], ["H", "1a", 0.4035, 0.2835, 0.0192], ["H", "1a", 0.4374, 0.5153, 0.926], ["H", "1a", 0.457, 0.6668, 0.0825], ["H", "1a", 0.5444, 0.9569, 0.1447], ["H", "1a", 0.5894, 0.9703, 0.6466], ["H", "1a", 0.5563, 0.2812, 0.2788], ["H", "1a", 0.5547, 0.156, 0.8313], ["H", "1a", 0.6996, 0.6481, 0.532], ["H", "1a", 0.7026, 0.886, 0.2678], ["H", "1a", 0.6839, 0.0027, 0.4459], ["H", "1a", 0.7835, 0.2848, 0.8063], ["H", "1a", 0.7569, 0.7838, 0.8374], ["H", "1a", 0.9277, 0.6221, 0.1272], ["H", "1a", 0.98, 0.6443, 0.9316], ["H", "1a", 1.034, -0.0073, 0.5435], ["O", "1a", 0.179, 0.8305, 0.0258], ["N", "1a", 0.6204, 0.5482, 0.1021], ["N", "1a", 0.8533, 0.9898, 0.9234]], "relaxed_in": "r²SCAN+rVV10", "before_relaxation": {"source": "a measured one from the Crystallography Open Database", "space_group": "P1", "cell": {"a": 6.009, "b": 6.483, "c": 12.203, "alpha": 81.14, "beta": 80.67, "gamma": 69.04}, "sites": [["C", "1a", 0, 0, 0], ["C", "1a", 0, 0.4183, 0.3312], ["C", "1a", 0.0669, 0.2672, 0.4244], ["C", "1a", 0.1267, 0.7573, 0.7723], ["C", "1a", 0.1736, 0.5861, 0.7076], ["C", "1a", 0.271, 0.8858, 0.7478], ["C", "1a", 0.3636, 0.546, 0.6227], ["C", "1a", 0.4555, 0.8457, 0.6625], ["C", "1a", 0.5027, 0.6753, 0.6], ["C", "1a", 0.5462, 0.3344, 0.9691], ["C", "1a", 0.5697, 0.8206, 0.2203], ["C", "1a", 0.6869, 0.191, 0.8785], ["C", "1a", 0.6909, 0.2807, 0.3221], ["C", "1a", 0.7063, 0.3598, 0.0447], ["C", "1a", 0.7345, 0.5979, 0.1794], ["C", "1a", 0.7595, 0.1299, 0.4141], ["C", "1a", 0.8104, 0.4273, 0.2791], ["C", "1a", 0.9268, 0.2023, 0.0525], ["C", "1a", 0.9304, 0.7859, 0.8702], ["C", "1a", 0.9479, 0.1223, 0.465], ["H", "1a", 0.033, 0.2258, 0.0927], ["H", "1a", 0.0778, 0.4975, 0.721], ["H", "1a", 0.0848, 0.5142, 0.304], ["H", "1a", 0.1943, 0.265, 0.4594], ["H", "1a", 0.243, 0.0023, 0.79], ["H", "1a", 0.3957, 0.4282, 0.5808], ["H", "1a", 0.4261, 0.8033, 0.2616], ["H", "1a", 0.4335, 0.2689, 0.0127], ["H", "1a", 0.4549, 0.4798, 0.9355], ["H", "1a", 0.4675, 0.6331, 0.0868], ["H", "1a", 0.5287, 0.9297, 0.1573], ["H", "1a", 0.5493, 0.9362, 0.6472], ["H", "1a", 0.5614, 0.2836, 0.2885], ["H", "1a", 0.5781, 0.1522, 0.8417], ["H", "1a", 0.6285, 0.6479, 0.5425], ["H", "1a", 0.6511, 0.8681, 0.2676], ["H", "1a", 0.6761, 0.0328, 0.4414], ["H", "1a", 0.7669, 0.2739, 0.8233], ["H", "1a", 0.788, 0.7809, 0.8445], ["H", "1a", 0.8786, 0.6194, 0.1365], ["H", "1a", 0.9818, 0.6605, 0.9263], ["H", "1a", 0.9949, 0.0199, 0.5265], ["O", "1a", 0.1766, 0.8363, 0.0248], ["N", "1a", 0.6094, 0.5357, 0.1048], ["N", "1a", 0.8656, 0.9881, 0.9227]]}}, "values": {"formation_energy_eV_per_atom": -0.097, "energy_above_hull_meV_per_atom": 141, "cohesive_energy_eV_per_atom": 4.94, "band_gap_eV": 3.48, "gap_is_direct": true, "least_direct_gap_eV": 3.48, "density_g_per_cm3": 1.26, "volume_Å3_per_atom": 9.0, "magnetic_order": "none", "covalent_groups_of_non_metals_per_formula_unit": {"C20H22N2O": 1}, "dimensions_of_bonding": 0, "is_polar": true, "nearest_neighbours_Å": {"H–N": 1.02, "C–H": 1.08, "C–O": 1.25, "C–N": 1.34, "C–C": 1.37}, "neighbours": {"C1": "1 O at 1.25 Å, 1 N at 1.37 Å and 1 C at 1.44 Å", "C2, C3, C5, C6, C7, C8, C9, C13, C16, C18 and C20": "1 H at 1.08 to 1.09 Å and 2 C at 1.37 to 1.44 Å (C–C–C 119 to 121°)", "C4 and C17": "3 C at 1.39 to 1.52 Å", "C10": "2 H at 1.09 and 1.10 Å (106° apart) and 2 C at 1.50 and 1.52 Å (C–C–C 111°)", "C11": "3 H at 1.09 Å and 1 C at 1.53 Å", "C12 and C19": "2 H at 1.09 to 1.10 Å (107° apart), 1 N at 1.45 Å and 1 C at 1.51 to 1.52 Å (N–C–C 111 to 116°)", "C14": "1 N at 1.34 Å and 2 C at 1.37 and 1.50 Å", "C15": "1 H at 1.10 Å, 1 N at 1.45 Å and 2 C at 1.52 and 1.53 Å", "H1, H2, H3, H4, H5, H6, H7, H8, H9, H11, H12, H13, H14, H15, H16, H17, H18, H19, H20, H21 and H22": "1 C at 1.08 to 1.10 Å", "H10": "1 N at 1.02 Å, facing 1 O at 1.76 Å (N–H···O 167°)", "O": "1 C at 1.25 Å", "N1": "1 H at 1.02 Å and 2 C at 1.34 and 1.45 Å (C–N–C 125°)", "N2": "3 C (1 at 1.37 and 2 at 1.45 Å)"}, "lowest_mixture_of_other_formulas": [{"formula": "CH4", "space_group": "I-43m", "share_of_atoms": 0.389, "formation_energy_eV_per_atom": -0.258, "structure_is_from": "the Materials Project"}, {"formula": "C", "share_of_atoms": 0.367}, {"formula": "NH3·H2O", "space_group": "Pbca", "share_of_atoms": 0.156, "formation_energy_eV_per_atom": -0.675}, {"formula": "NH3", "space_group": "P2_13", "share_of_atoms": 0.089, "formation_energy_eV_per_atom": -0.365, "structure_is_from": "the Materials Project"}], "energy_above_that_mixture_meV_per_atom": 141}, "measured": ["Measured at 296 K: a = 6.009 Å, b = 6.483 Å, c = 12.203 Å, α = 81.14°, β = 80.67° and γ = 69.04° (Romero et al., Acta Crystallographica E, 2005; COD 2206671). The relaxed volume is 7.0% smaller. In the measured cell, the relaxed fractional coordinates put every atom but H within 0.16 Å of its measured place, and every H within 0.34 Å. A measured place of H is often rough, above all where it was found with X-rays, which hardly see H and put it too near the atom that it is bonded to.", "Measured: volume 9.68 Å³/atom (296 K, diffraction)."], "notes_on_the_results": {"notes": ["DFT reaches this structure both by itself and after a learned potential has taken the relaxation's first steps. No distortion of lower symmetry was looked for, except any that an order of spins or orbitals brings, so the crystal may be unstable against one.", "Its volume ends 7% smaller than in the measured structure from which it began. The calculation leaves out thermal and zero-point expansion.", "The strongest bonds, judged by their lengths, form separate C₂₀H₂₂ON₂ groups, and the shortest contact between those is H–O at 1.76 Å. Between atoms other than H it is O–N at 2.77 Å.", "No moments survive from a start with parallel spins.", "The band gap is direct, at the zone-boundary point k = (0.5, 0, 0). Here k is in the reciprocal axes of the conventional cell."]}, "run_times": {"relaxation_and_ground_state": ["The learned potential PET-MAD, first guess at the structure, which DFT may not use (45 atoms): 33 s on 4 vCPUs (Intel Xeon).", "r²SCAN+rVV10 single point, 2 runs (45 atoms, 24 k-points, spin-polarised): 14 to 15 s each on 16 vCPUs.", "r²SCAN+rVV10 relaxation, 3 runs (45 atoms): from 15 s (18 k-points, 11 steps) to 29 s (112 k-points, 2 steps) on 16 vCPUs (AMD EPYC), summing to 73 s.", "r²SCAN+rVV10 single point with band energies, 3 runs (45 atoms, 24 k-points): from 11 s (bands at 15 k-points) to 25 s (bands at 113 k-points) on 16 vCPUs (AMD EPYC), summing to 52 s.", "Together these used 43 vCPU-minutes."]}}